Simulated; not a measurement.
{"formula": "Hg2CdF8", "space_group": "P-1", "property": "electric field gradients and quadrupole couplings", "method": {"name": "r²SCAN+rVV10", "program": "dft", "known_error": "These runs use the DFT code's usual PAW data, as the ground state did."}, "notes": ["The gradients are for atoms at rest. Vzz is the tensor's principal value of largest size. A coupling is the size of eQVzz/h, for the isotope's tabulated quadrupole moment Q (Stone, IAEA, INDC(NDS)-0833, 2021). A site's number counts its element's sites in the structure's order.", "Spin–orbit coupling is left out, which can move the gradients at and beside Hg. In our tests it moved some heavy elements' by next to nothing, and Bi's in Bi₂Se₃ by over half.", "We haven't compared a gradient at Hg with measurement, so the known error doesn't cover it.", "The gradients are those of the magnetic state, whose order, uneven filling of the orbitals or slight distortion can give a site a gradient or an asymmetry that the structure's symmetry forbids. Where it makes a site's atoms differ, the largest is given. An NQR line leaves out the hyperfine field of that order, which would split it.", "The remaining notes are on the crystal's structure and ground state.", "r²SCAN+rVV10 can choose the wrong magnetic order, or give one to a crystal that really has none."], "caution": "Some of these results are doubtful; see the notes after them.", "structure": {"cell": {"a": 4.94, "b": 5.889, "c": 5.893, "alpha": 72.22, "beta": 78.49, "gamma": 79.47}, "sites": [["Hg", "2i", 0.2952, 0.3476, 0.3372], ["Cd", "1a", 0, 0, 0], ["F", "2i", 0.242, 0.6364, 0.0336], ["F", "2i", 0.25, 0.054, 0.638], ["F", "2i", 0.2338, 0.5771, 0.5516], ["F", "2i", 0.31, 0.1258, 0.1269]], "relaxed_in": "r²SCAN+rVV10", "starting_structure": "a calculated one from the Alexandria database"}, "values": {"sites": {"Hg": {"Vzz_1e21_V_per_m2": 13.7, "asymmetry": 0.24, "Vzz_axis": "at 86° to its shortest bond (to F)", "isotope": "201Hg", "quadrupole_coupling_size_MHz": 128, "highest_NQR_line_MHz": 64.6}, "Cd": {"Vzz_1e21_V_per_m2": 3.93, "asymmetry": 0.95}, "F1": {"Vzz_1e21_V_per_m2": 17.7, "asymmetry": 0.35}, "F2": {"Vzz_1e21_V_per_m2": 18.8, "asymmetry": 0.29}, "F3": {"Vzz_1e21_V_per_m2": 18.2, "asymmetry": 0.29}, "F4": {"Vzz_1e21_V_per_m2": 19.9, "asymmetry": 0.23}}}, "ground_state": {"method": "r²SCAN+rVV10", "program": "dft", "energy_above_hull_meV_per_atom": 55, "magnetic_order": "antiferromagnetic"}, "notes_on_the_results": {"notes": ["Where the asymmetry is near 1, Vzz's sign and axis say little.", "The remaining notes are on the crystal's structure and ground state.", "At its size, the gap in r²SCAN+rVV10 is typically 20 to 40% too narrow, by our tests, and can be under half the real one."]}, "run_times": {"this_property": ["r²SCAN+rVV10 single point with electric field gradients (22 atoms, 140 k-points, spin-polarised): 35 s on 16 vCPUs (Intel Xeon)."]}}